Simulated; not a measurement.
{"formula": "YSc4Se6", "space_group": "Cmcm", "property": "plasma frequency and Fermi velocity", "method": {"name": "r²SCAN", "program": "The DFT code and BoltzTraP2 26.3.1", "known_error": "In our tests on 28 metals, its plasma frequencies missed the measured ones by 13% in the median and were mostly too high, most of all in the magnets Fe and FeSn, at 1.7 and 2.6 times the measured."}, "notes": ["BoltzTraP2 interpolated the bands from 226 irreducible k-points. The sums over the Fermi surface are at 300 K, without spin–orbit coupling. The plasma frequency is Drude's, unscreened. All electrons are taken to have one mean free path λ, which isn't calculated. Correlations that make electrons heavier are left out."], "structure": {"cell": {"a": 3.844, "b": 12.702, "c": 19.878}, "sites": [["Y", "4c", 0, 0.1519, 0.25], ["Sc", "8f", 0, 0.0929, 0.6244], ["Sc", "8f", 0, 0.3579, 0.5381], ["Se", "4a", 0, 0, 0], ["Se", "4c", 0, 0.8169, 0.25], ["Se", "8f", 0, 0.269, 0.0878], ["Se", "8f", 0, 0.4524, 0.6619]], "relaxed_in": "r²SCAN", "starting_structure": "a calculated one from the Alexandria database"}, "values": {"plasma_frequency_eV": 2.88, "rms_fermi_velocity_1e5_m_per_s": 4.28, "resistivity_times_mean_free_path_1e-16_ohm_m2": 26.8, "lowest_plasma_frequency_eV": 0.96, "highest_plasma_frequency_eV": 3.48, "resistivity_times_mean_free_path_along_best_axis_1e-16_ohm_m2": 18.6, "resistivity_times_mean_free_path_along_worst_axis_1e-16_ohm_m2": 189}, "ground_state": {"method": "r²SCAN", "program": "dft", "energy_above_hull_meV_per_atom": 31, "magnetic_order": "none"}, "notes_on_the_results": {"notes": ["The plasma frequency is 3.48 eV along a, 3.46 along b and 0.96 along c, with a root mean square of 2.88. On their own k-mesh, these sums have 0.38 states per eV and atom at the Fermi level.", "The resistivity times λ is 18.6 × 10⁻¹⁶ Ω m² along a, 19.0 along b and 189 along c, with a harmonic mean of 26.8."]}, "run_times": {"this_property": ["r²SCAN single point with band energies, 5 runs (22 atoms, 90 k-points): from 27 s (bands at 44 k-points) to 3.6 min (bands at 320 k-points) on 16 vCPUs (Intel Xeon), summing to 9.3 min.", "BoltzTraP2, band interpolation and Boltzmann transport, 3 runs (22 atoms, 10 bands): from 2 s (44 irreducible k-points) to 4 s (226 irreducible k-points) on 4 vCPUs, summing to 10 s.", "Together these used 2.5 vCPU-hours."]}}